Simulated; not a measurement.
{"formula": "SmVO3", "space_group": "Pnma", "property": "surface energy and band edges", "of": {"face": "(0 1 0)", "termination": "half a plane of V, with O at 0.39 Å beneath it as cut"}, "method": {"name": "r²SCAN+U (U = 1 eV on V) on a slab", "program": "our DFT code"}, "notes": ["The cut leaves half of one plane on each side, and a face that ends in a whole plane can have very different values.", "The cut breaks 19.7 V–O (1.99 to 2.07 Å) and 13.1 Sm–O (2.70 Å) bonds per nm², for the two new faces together.", "In the slab, the orbitals that have a U started from the crystal's own filling. The free atoms were slightly shaken. The outer ions' other fillings weren't searched, and one may lie lower.", "The slab is bare and stoichiometric. A learned potential (PET-OMat) chose its cut and starting positions, from which r²SCAN+U relaxed it.", "The remaining notes are on the crystal's structure and ground state.", "Sm is calculated as trivalent, with its 4f electrons held in the core, so their moment and levels are left out. Its PAW file is pslibrary's, regenerated with an added f projector that was set by agreement with VASP.", "Sm's empty 4f level may really lie below the conduction band, and narrow the gap.", "In our tests on oxides, the gap in r²SCAN with a U missed measured ones by 0.5 eV on average, and was about as often too wide as too narrow.", "r²SCAN+U can choose the wrong magnetic order, or give one to a crystal that really has none."], "caution": "Some of these results are doubtful; see the notes after them.", "structure": {"cell": {"a": 5.644, "b": 7.635, "c": 5.398}, "sites": [["Sm", "4c", 0.0628, 0.25, 0.4809], ["V", "4a", 0, 0, 0], ["O", "4c", 0.4714, 0.25, 0.5988], ["O", "8d", 0.2077, 0.5513, 0.693]], "relaxed_in": "r²SCAN+U (U = 1 eV on V)", "starting_structure": "a calculated one from the Materials Project", "slab": {"atoms": 80, "thickness_A": 15.3, "surface_cell": {"a": 5.64, "b": 10.8, "gamma": 90.0}}}, "values": {"surface_energy_J_per_m2": null, "ionisation_energy_eV": null, "electron_affinity_eV": null}, "ground_state": {"method": "r²SCAN+U", "program": "our DFT code", "energy_above_hull_meV_per_atom": 0, "magnetic_order_without_4f_moments": "antiferromagnetic"}, "notes_on_the_results": {"notes": ["The slab, or the cell that it's set against, may not have kept the crystal's state of spins and orbitals. So its figures are unreliable, and none is given as a value."], "on_the_method": {"known_error": "None applies, since it gives no value."}}, "run_times": {"this_property": ["The learned potential PET-OMat, first guess at the structure, which DFT may not use (20 atoms): 7 s on 4 vCPUs (Intel Xeon).", "The learned potential PET-OMat, screening and relaxations of candidate slabs, 5 runs: from 59 s (at most 96 atoms, 1 face) to 3.6 min (at most 96 atoms, 11 faces) on 16 vCPUs (AMD EPYC), summing to 10 min.", "Our DFT code, r²SCAN+U relaxation in a fixed cell, 8 runs (spin-polarised): from 46 s (20 atoms, 60 k-points, 5 steps) to 3.9 min (60 atoms, 9 k-points, cell with vacuum, 6 steps) on 16 vCPUs (Intel Xeon), summing to 20 min.", "Our DFT code, r²SCAN+U single point, 15 runs (spin-polarised): from 11 s (20 atoms, 60 k-points) to 26 min (60 atoms, 110 k-points, cell with vacuum) on 16 vCPUs (Intel Xeon), summing to 51 min.", "Our DFT code, r²SCAN+U single point with band energies, 2 runs (60 atoms, 12 k-points, bands at 29 k-points, spin-polarised, cell with vacuum): 2.8 to 6.4 min each on 16 vCPUs (Intel Xeon).", "Our DFT code, r²SCAN+U single point with band energies (20 atoms, 36 k-points, bands at 1 k-point, spin-polarised): 40 s on 4 vCPUs (Intel Xeon).", "Our DFT code, HSE06 single point with band energies (20 atoms, 36 k-points, bands at 4 k-points, spin-polarised): 8.3 min on 16 vCPUs (Intel Xeon).", "Our DFT code, HSE06 single point, 2 runs (40 atoms, 6 k-points, spin-polarised, cell with vacuum): 82 to 91 min each on 16 vCPUs (Intel Xeon).", "Together these used 73 vCPU-hours.", "These runs were for 4 cuts of its faces together."]}}